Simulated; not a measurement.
{"material": "amorphous SiO₂/largely crystalline HfO₂ with an oxide layer of 75% Mo and 25% Pa", "family": "dipole layers between amorphous silica and largely crystalline hafnia", "design": {"dopant": "Pa", "codopant": "Mo", "share": 75}, "added_cations_1e14_per_cm2": {"Mo": 5.44, "Pa": 1.81}, "method": "Learned potentials made this structure. NEP89 quenched the two films, and PET-MAD relaxed them, and then, with every mass set to 25 u, melted the middle of the stack at 5000 K, held it at 3200 K for 4.5 ps, cooled it to 1400 K in 9 ps and then to 100 K, and relaxed it. r²SCAN at 500 eV (PAW, Γ point, dipole correction) then relaxed it for up to 12 steps, towards 0.12 eV/Å. Atoms tagged 0 stayed where the potentials put them, and those tagged 2 moved as one body. The undoped stacks' and crystalline oxides' values were calculated beforehand in the DFT code, with the same PAW files. A threshold shift is the vacuum step of a blank, which is the same stack with a layer of HfO₂, less this stack's.", "check_against_measurements": "This method missed its check: for six elements, differences between mean shifts were 0.32 V off, where 0.25 was allowed and predicting no change gives 0.44. That supports a large change's direction, and not its size. The other quantities are unchecked. No measured shift was compared for Mo. No measured shift was compared for Pa.", "limits": "There is no silicon channel, gate metal or fixed charge, and the layer was put at the interface by hand. The potentials have no explicit long-range electrostatics. PET-MAD's energies favour large dipoles more than r²SCAN's do, so it probably exaggerates differences between layers. The slab's free faces can set its gap. The melt's height is fixed by an assumed volume for each oxide, which the added thickness mostly repeats.", "note": "This is one small glass. Its step scatters from glass to glass by 0.6 to 1.2 V, depending on the layer, so only the mean of many is a prediction. A state's shares are as the DFT code divides it among the atoms, and another division would give other shares.", "zero_of_the_shifts": "The blank only adds HfO₂ to HfO₂, which should shift nothing, yet its vacuum step lies 0.26 ± 0.05 V from that of the stack with no layer, for an unknown cause. So the zero of these shifts is unsure by about that much, and those from the blank were mostly more negative than the measured ones. This layer's mean shift is negative from the blank and positive from the stack with no layer, so the calculation doesn't show which way it moves a threshold.", "threshold_shift_of_all_cells_V": {"mean": -0.238, "standard_error": 0.08, "cells": 124, "mean_from_the_stack_with_no_layer": 0.026}, "r2SCAN": {"vacuum_step_hafnia_less_silica_eV": -2.459, "slab_gap_eV": 1.746, "highest_filled_state_shares": {"Si": 0.03, "O": 0.95, "Hf": 0.0, "Pa": 0.0, "Mo": 0.01}, "lowest_empty_state_shares": {"Si": 0.0, "O": 0.35, "Hf": 0.01, "Pa": 0.06, "Mo": 0.58}, "threshold_shift_V": 1.055, "largest_force_left_eV_per_angstrom": 0.101, "dopants": {"Mo": {"effective_coordination_number": 3.93, "oxygen_bond_angstrom": 1.784, "share_of_its_oxygens_on_Si": 0.12, "share_of_its_oxygens_on_Hf": 0.33}, "Pa": {"effective_coordination_number": 6.16, "oxygen_bond_angstrom": 2.203, "share_of_its_oxygens_on_Si": 0.08, "share_of_its_oxygens_on_Hf": 0.54}}, "Si_O_Si_bridges": 44, "oxygens_on_one_Si": 8, "O_O_bonds": 0}, "structure_from_the_learned_potentials": {"cell_angstrom": [10.5, 10.5, 30.0], "elements": "Si O Si O O Si Si O Si O O O O Si O Si O O O O Si O Si O O Si Si Si O O O O Si O O Si O O O Si O O O Si O Si O O O O O O O Si Si O O O O O O O Si Si Si O Si O O Si O O O Hf O O O Hf Hf O Hf O O O O O O O O O O Hf O O O Hf O O O Hf O O O O O Hf O O O Hf O Hf O Hf Hf O Hf O O O O O Hf Hf O Hf Hf O O O Hf O Hf Hf O O Hf O O O Hf O Hf Hf O Pa O O Pa Mo O O O O O O O O O Mo O O Mo O O O O Mo O O O Mo O O Mo", "tags": "0000110001101111111110100001111010101101010011010100110011100000000011001221112122121221222111111121221122212212212212111222111122122112212221111111111111111111111111111111111", "positions_angstrom": [[4.75, 7.036, 8.401], [2.42, 5.132, 5.655], [0.911, 1.338, 5.92], [9.968, 1.146, 5.151], [8.335, 0.439, 11.681], [7.356, 5.677, 9.089], [4.015, 5.354, 6.033], [6.361, 6.863, 8.611], [9.177, 10.267, 5.584], [10.39, 8.274, 9.704], [7.073, 2.676, 11.757], [8.077, 5.046, 7.754], [9.458, 3.942, 12.391], [4.195, 0.682, 10.751], [6.573, 4.75, 10.134], [0.391, 8.301, 11.27], [2.905, 4.343, 10.12], [9.867, 7.328, 12.03], [4.506, 0.841, 9.159], [2.263, 8.709, 8.974], [1.6, 4.634, 9.197], [4.184, 5.686, 7.642], [3.039, 8.394, 10.357], [8.884, 2.545, 7.866], [4.571, 6.675, 5.245], [6.017, 2.934, 6.008], [1.333, 4.062, 6.249], [7.024, 1.228, 11.139], [1.924, 7.769, 11.382], [0.172, 1.839, 11.713], [3.526, 9.749, 11.04], [9.097, 10.41, 7.224], [0.267, 3.434, 11.612], [2.568, 8.235, 5.264], [3.207, 1.886, 11.186], [8.727, 3.839, 6.893], [0.23, 9.815, 11.768], [5.593, 0.59, 11.569], [7.56, 3.459, 5.803], [8.826, 3.822, 13.901], [10.188, 4.301, 6.255], [7.051, 1.181, 9.497], [1.618, 2.688, 5.414], [0.97, 7.788, 8.617], [1.295, 6.201, 8.852], [9.872, 0.556, 11.201], [4.386, 8.223, 7.341], [8.053, 3.818, 17.343], [6.209, 0.022, 7.26], [9.857, 0.656, 9.6], [0.701, 8.116, 7.082], [10.209, 9.089, 5.064], [0.351, 4.018, 10.088], [3.109, 3.49, 11.51], [6.171, 10.5, 5.63], [0.667, 1.459, 7.52], [8.519, 6.48, 9.911], [4.398, 3.921, 12.31], [4.189, 7.345, 9.905], [5.818, 1.536, 5.168], [7.659, 10.104, 5.054], [1.819, 3.884, 7.77], [4.148, 8.184, 5.718], [5.887, 1.155, 8.369], [1.2, 8.951, 5.778], [4.926, 4.071, 5.615], [9.696, 1.158, 8.11], [5.078, 9.391, 5.128], [10.014, 4.636, 14.685], [8.404, 7.067, 11.394], [1.77, 10.483, 5.79], [5.759, 2.565, 7.579], [1.446, 7.755, 21.282], [4.314, 2.47, 24.522], [0.314, 9.474, 22.933], [6.731, 4.264, 21.249], [4.16, 7.572, 20.908], [5.321, 9.422, 20.735], [6.98, 7.72, 23.419], [6.678, 2.471, 19.308], [4.316, 5.968, 24.521], [3.171, 0.72, 24.944], [6.704, 0.689, 21.246], [5.613, 7.718, 24.891], [9.172, 9.559, 19.234], [0.316, 5.972, 22.933], [5.564, 9.472, 22.935], [6.672, 5.937, 19.192], [0.361, 4.22, 24.888], [8.09, 2.47, 23.13], [8.092, 5.97, 23.128], [2.559, 4.338, 19.43], [3.855, 9.414, 19.293], [5.25, 6.32, 13.066], [1.468, 4.233, 21.279], [2.579, 7.793, 19.527], [5.533, 5.028, 16.61], [1.448, 0.712, 21.288], [8.42, 4.22, 24.941], [0.01, 5.952, 20.864], [5.561, 2.471, 22.935], [3.172, 7.721, 24.943], [4.351, 7.547, 16.315], [6.663, 7.711, 21.204], [0.311, 2.469, 22.93], [9.566, 2.469, 24.518], [3.17, 4.221, 24.946], [8.1, 0.955, 17.388], [5.612, 4.219, 24.891], [9.568, 9.469, 24.522], [4.211, 0.962, 20.673], [9.565, 5.969, 24.518], [0.364, 0.721, 24.89], [5.401, 5.987, 20.74], [1.729, 4.22, 23.417], [2.842, 9.471, 23.131], [2.59, 0.563, 19.535], [5.564, 5.97, 22.934], [7.367, 8.34, 11.722], [3.07, 5.473, 15.249], [9.208, 5.88, 19.197], [8.422, 0.722, 24.946], [4.316, 9.47, 24.52], [6.979, 0.72, 23.42], [9.417, 0.742, 21.081], [8.024, 0.773, 19.522], [8.052, 4.155, 19.471], [7.213, 7.505, 14.689], [2.839, 2.471, 23.132], [2.843, 5.969, 23.131], [5.492, 2.486, 20.869], [5.612, 0.722, 24.892], [1.728, 0.719, 23.416], [10.479, 9.485, 20.876], [0.363, 10.298, 15.988], [8.091, 9.47, 23.137], [1.731, 7.72, 23.417], [6.648, 9.484, 19.234], [8.422, 7.717, 24.945], [0.363, 7.721, 24.889], [6.978, 4.22, 23.417], [2.681, 0.855, 17.533], [6.311, 4.431, 12.14], [0.125, 2.475, 20.826], [9.43, 4.208, 21.051], [1.363, 4.074, 15.441], [2.083, 2.094, 14.733], [9.206, 7.773, 17.218], [8.034, 7.73, 19.149], [7.788, 2.36, 16.341], [9.403, 7.708, 20.964], [1.431, 5.99, 19.436], [1.324, 9.489, 19.396], [4.257, 4.138, 20.485], [1.83, 7.855, 17.497], [7.293, 4.221, 13.958], [9.256, 2.46, 19.311], [0.53, 5.499, 16.907], [8.852, 2.38, 14.771], [4.476, 9.175, 15.456], [0.608, 2.454, 16.735], [3.88, 6.151, 18.722], [1.556, 0.991, 16.134], [5.526, 10.082, 16.39], [2.912, 4.18, 17.385], [2.954, 10.01, 15.301], [7.6, 6.083, 12.369], [4.029, 5.701, 16.806], [0.563, 7.522, 14.985], [6.161, 2.287, 15.938], [5.153, 9.009, 13.744], [6.398, 7.614, 13.217], [1.705, 2.495, 19.42], [1.699, 3.794, 12.357], [0.355, 7.277, 16.639]]}, "structure_after_r2SCAN": {"cell_angstrom": [10.5, 10.5, 30.0], "elements": "Si O Si O O Si Si O Si O O O O Si O Si O O O O Si O Si O O Si Si Si O O O O Si O O Si O O O Si O O O Si O Si O O O O O O O Si Si O O O O O O O Si Si Si O Si O O Si O O O Hf O O O Hf Hf O Hf O O O O O O O O O O Hf O O O Hf O O O Hf O O O O O Hf O O O Hf O Hf O Hf Hf O Hf O O O O O Hf Hf O Hf Hf O O O Hf O Hf Hf O O Hf O O O Hf O Hf Hf O Pa O O Pa Mo O O O O O O O O O Mo O O Mo O O O O Mo O O O Mo O O Mo", "tags": "0000110001101111111110100001111010101101010011010100110011100000000011001221112122121221222111111121221122212212212212111222111122122112212221111111111111111111111111111111111", "positions_angstrom": [[4.75, 7.036, 8.401], [2.42, 5.132, 5.655], [0.911, 1.338, 5.92], [9.968, 1.146, 5.151], [8.361, 0.602, 11.727], [7.367, 5.687, 9.077], [4.015, 5.354, 6.033], [6.361, 6.863, 8.611], [9.177, 10.267, 5.584], [10.413, 8.288, 9.724], [6.924, 2.726, 11.804], [8.077, 5.046, 7.754], [9.432, 3.873, 12.273], [4.219, 0.724, 10.757], [6.583, 4.803, 10.167], [0.43, 8.303, 11.286], [2.928, 4.39, 10.1], [9.984, 7.22, 12.001], [4.506, 0.855, 9.163], [2.257, 8.725, 8.968], [1.62, 4.648, 9.176], [4.184, 5.686, 7.642], [3.053, 8.448, 10.342], [8.884, 2.545, 7.866], [4.571, 6.675, 5.245], [6.017, 2.934, 6.008], [1.333, 4.062, 6.249], [7.01, 1.29, 11.148], [1.972, 7.816, 11.396], [0.291, 1.82, 11.681], [3.487, 9.819, 11.035], [9.097, 10.41, 7.224], [0.302, 3.419, 11.558], [2.568, 8.235, 5.264], [3.32, 1.984, 11.237], [8.727, 3.839, 6.893], [0.155, 9.794, 11.806], [5.62, 0.555, 11.556], [7.56, 3.459, 5.803], [8.9, 3.856, 13.814], [10.188, 4.301, 6.255], [7.046, 1.234, 9.509], [1.618, 2.688, 5.414], [0.97, 7.788, 8.617], [1.302, 6.21, 8.854], [9.886, 0.58, 11.206], [4.386, 8.223, 7.341], [8.094, 4.117, 17.208], [6.209, 0.022, 7.26], [9.845, 0.653, 9.606], [0.701, 8.116, 7.082], [10.209, 9.089, 5.064], [0.376, 4.003, 10.045], [3.141, 3.585, 11.507], [6.171, 10.5, 5.63], [0.667, 1.459, 7.52], [8.572, 6.472, 9.854], [4.36, 4.147, 12.341], [4.206, 7.396, 9.904], [5.818, 1.536, 5.168], [7.659, 10.104, 5.054], [1.819, 3.884, 7.77], [4.148, 8.184, 5.718], [5.887, 1.155, 8.369], [1.2, 8.951, 5.778], [4.926, 4.071, 5.615], [9.696, 1.158, 8.11], [5.078, 9.391, 5.128], [10.183, 4.63, 14.497], [8.52, 7.06, 11.332], [1.77, 10.483, 5.79], [5.759, 2.565, 7.579], [1.555, 8.057, 21.127], [4.418, 2.776, 24.374], [0.417, 9.779, 22.785], [6.831, 4.57, 21.109], [4.273, 7.872, 20.772], [5.429, 9.734, 20.591], [7.084, 8.025, 23.271], [6.782, 2.78, 19.189], [4.42, 6.274, 24.372], [3.274, 1.026, 24.795], [6.811, 0.999, 21.114], [5.717, 8.024, 24.743], [9.269, 9.879, 19.132], [0.42, 6.278, 22.785], [5.668, 9.778, 22.787], [6.784, 6.244, 19.053], [0.465, 4.525, 24.74], [8.194, 2.775, 22.982], [8.196, 6.276, 22.98], [2.661, 4.638, 19.263], [3.965, 9.704, 19.162], [5.414, 6.464, 13.173], [1.58, 4.549, 21.125], [2.698, 8.086, 19.376], [5.539, 5.335, 16.391], [1.563, 0.995, 21.139], [8.524, 4.526, 24.793], [0.122, 6.239, 20.712], [5.665, 2.777, 22.786], [3.276, 8.026, 24.794], [4.597, 7.925, 16.286], [6.786, 8.009, 21.04], [0.414, 2.774, 22.782], [9.669, 2.774, 24.37], [3.273, 4.526, 24.798], [8.105, 1.267, 17.292], [5.715, 4.525, 24.743], [9.672, 9.775, 24.373], [4.328, 1.256, 20.521], [9.669, 6.274, 24.37], [0.468, 1.027, 24.742], [5.505, 6.277, 20.585], [1.833, 4.526, 23.269], [2.946, 9.777, 22.983], [2.71, 0.854, 19.387], [5.668, 6.275, 22.786], [7.593, 8.398, 11.693], [3.102, 5.947, 15.136], [9.312, 6.176, 19.072], [8.526, 1.028, 24.798], [4.42, 9.776, 24.372], [7.083, 1.026, 23.272], [9.537, 1.061, 20.956], [8.127, 1.079, 19.397], [8.158, 4.458, 19.308], [7.512, 7.604, 14.623], [2.943, 2.777, 22.984], [2.947, 6.275, 22.983], [5.587, 2.798, 20.729], [5.716, 1.027, 24.744], [1.832, 1.025, 23.268], [10.607, 9.802, 20.721], [0.614, 10.62, 15.794], [8.195, 9.776, 22.989], [1.834, 8.026, 23.269], [6.757, 9.788, 19.109], [8.526, 8.023, 24.797], [0.467, 8.027, 24.741], [7.082, 4.526, 23.269], [2.895, 1.144, 17.398], [6.312, 4.532, 12.162], [0.234, 2.778, 20.672], [9.541, 4.499, 20.912], [1.568, 4.355, 15.256], [2.394, 2.44, 14.615], [9.422, 8.111, 17.175], [8.158, 8.036, 19.048], [7.752, 2.648, 16.229], [9.519, 8.011, 20.799], [1.524, 6.28, 19.264], [1.438, 9.783, 19.215], [4.358, 4.434, 20.32], [2.045, 8.06, 17.314], [7.394, 4.329, 13.97], [9.369, 2.762, 19.162], [0.581, 5.801, 16.601], [8.877, 2.453, 14.721], [4.721, 9.503, 15.332], [0.862, 2.758, 16.532], [4.013, 6.446, 18.613], [1.826, 1.287, 15.958], [5.761, 10.449, 16.236], [2.964, 4.554, 17.21], [3.205, 10.35, 15.115], [7.671, 6.123, 12.313], [4.097, 6.101, 16.668], [0.628, 7.934, 14.827], [6.109, 2.582, 15.879], [5.457, 9.207, 13.691], [6.616, 7.721, 13.202], [1.826, 2.79, 19.274], [1.698, 3.863, 12.327], [0.505, 7.591, 16.47]]}, "run_times": ["melt and quench of 2 cells with the learned potential PET-MAD, 64 runs (175 atoms): 2,319 to 5,600 s each on 4 vCPUs (AMD EPYC, Intel Xeon).", "r²SCAN relaxation, 127 runs (175 atoms): 278 to 2,631 s each on 16 vCPUs (AMD EPYC, Intel Xeon).", "HSE06 single point, 4 runs (175 atoms): 526 to 1,227 s each on 16 vCPUs (AMD EPYC, Intel Xeon)."]}